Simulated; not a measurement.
{"formula": "C16H20FeLiN", "space_group": "P-1", "property": "Mössbauer parameters", "of": {"nucleus": "57Fe"}, "method": {"name": "r²SCAN+rVV10", "program": "dft", "known_error": "In our tests its isomer shifts missed 37 measured ones by 0.07 mm/s on average, and its splittings were typically a quarter off, but far more in FeSi, FeP and FeSe and where d orbitals are nearly degenerate."}, "notes": ["The parameters are for atoms at rest. Velocities are for the γ ray of 14.41 keV. The splitting has the sign of eQVzz, for the excited level's tabulated quadrupole moment Q of +160 mb (Stone, IAEA, INDC(NDS)-0833, 2021).", "The isomer shift is against α-iron, at room temperature, from the density at the nucleus by a straight line that is fitted to the measured shifts of 37 sites.", "The remaining notes are on the crystal's structure and ground state.", "In a crystal of molecules, the gap in r²SCAN+rVV10 was typically 35 to 45% narrower than by G₀W₀ in our tests."], "values": {"sites": {"Fe": {"isomer_shift_mm_per_s": 0.39, "quadrupole_splitting_mm_per_s": 1.86, "Vzz_1e21_V_per_m2": 11.1, "asymmetry": 0.25, "Vzz_axis": "at 44° to its shortest bond (to C)"}}}, "structure": {"cell": {"a": 7.375, "b": 9.183, "c": 10.287, "alpha": 107.33, "beta": 98.28, "gamma": 101.74}, "sites": [["Li", "2i", 0.0702, 0.1074, 0.4654], ["Fe", "2i", 0.2583, 0.3096, 0.7309], ["C", "2i", 0.0001, 0.1361, 0.6598], ["C", "2i", 0.0266, 0.7075, 0.2903], ["C", "2i", 0.0742, 0.3751, 0.8513], ["C", "2i", 0.0867, 0.6909, 0.6873], ["C", "2i", 0.1055, 0.1537, 0.2041], ["C", "2i", 0.1241, 0.1259, 0.778], ["C", "2i", 0.1662, 0.2694, 0.895], ["C", "2i", 0.1977, 0.9824, 0.7729], ["C", "2i", 0.3574, 0.966, 0.6922], ["C", "2i", 0.3789, 0.8564, 0.1008], ["C", "2i", 0.385, 0.4081, 0.6014], ["C", "2i", 0.41, 0.253, 0.5824], ["C", "2i", 0.4613, 0.5942, 0.1872], ["C", "2i", 0.4647, 0.8938, 0.255], ["C", "2i", 0.465, 0.5023, 0.7441], ["C", "2i", 0.4988, 0.7503, 0.2856], ["N", "2i", 0.033, 0.8396, 0.7068], ["H", "2i", 0.0422, 0.4057, 0.3471], ["H", "2i", 0.0448, 0.1567, 0.1009], ["H", "2i", 0.0818, 0.495, 0.9135], ["H", "2i", 0.1111, 0.6572, 0.3513], ["H", "2i", 0.1502, 0.0451, 0.1894], ["H", "2i", 0.1674, 0.6877, 0.7847], ["H", "2i", 0.1698, 0.6695, 0.6075], ["H", "2i", 0.2288, 0.2552, 0.2533], ["H", "2i", 0.2574, 0.2961, 0.9959], ["H", "2i", 0.2518, 0.9878, 0.8804], ["H", "2i", 0.2356, 0.7783, 0.0711], ["H", "2i", 0.298, 0.9422, 0.5814], ["H", "2i", 0.3208, 0.4475, 0.5214], ["H", "2i", 0.3709, 0.9652, 0.08], ["H", "2i", 0.3592, 0.9318, 0.3133], ["H", "2i", 0.3723, 0.1547, 0.4847], ["H", "2i", 0.405, 0.8624, 0.6985], ["H", "2i", 0.3976, 0.5581, 0.0775], ["H", "2i", 0.4646, 0.7997, 0.0335], ["H", "2i", 0.4659, 0.6244, 0.7923]], "relaxed_in": "r²SCAN+rVV10", "starting_structure": "a measured one from the Crystallography Open Database"}, "ground_state": {"method": "r²SCAN+rVV10", "program": "dft", "energy_above_hull_meV_per_atom": 172, "magnetic_order": "none"}, "notes_on_the_results": {"notes": ["By Löwdin's projections, Fe's d orbitals hold 6.89 electrons, and dxy + dx²−y² − (dxz + dyz)/2 − dz² is +0.61, with z along the axis of Vzz. These counts move charge from anions to cations, so they compare only between sites with like neighbours, and to about 0.03 electron. A positive imbalance makes Vzz more positive, but uneven p orbitals, which aren't counted, often outweigh it.", "The remaining notes are on the crystal's structure and ground state.", "Its volume ends 5% smaller than in the measured structure from which it began. The calculation leaves out thermal and zero-point expansion."]}, "run_times": {"this_property": ["r²SCAN+rVV10 single point with electric field gradients (78 atoms, 80 k-points): 52 s on 16 vCPUs (Intel Xeon).", "r²SCAN+rVV10 single point (78 atoms, 80 k-points): 44 s on 16 vCPUs (AMD EPYC).", "Together these used 26 vCPU-minutes."]}}